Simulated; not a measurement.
{"material": "amorphous SiO₂/largely crystalline HfO₂ with an oxide layer of 50% Lu and 50% Pa", "family": "dipole layers between amorphous silica and largely crystalline hafnia", "design": {"dopant": "Lu", "codopant": "Pa", "share": 50}, "added_cations_1e14_per_cm2": {"Lu": 3.63, "Pa": 3.63}, "method": "Learned potentials made this structure. NEP89 quenched the two films, and PET-MAD relaxed them, and then, with every mass set to 25 u, melted the middle of the stack at 5000 K, held it at 3200 K for 4.5 ps, cooled it to 1400 K in 9 ps and then to 100 K, and relaxed it. r²SCAN at 500 eV (PAW, Γ point, dipole correction) then relaxed it for up to 12 steps, towards 0.12 eV/Å. Atoms tagged 0 stayed where the potentials put them, and those tagged 2 moved as one body. The undoped stacks' and crystalline oxides' values were calculated beforehand in the DFT code, with the same PAW files. A threshold shift is the vacuum step of a blank, which is the same stack with a layer of HfO₂, less this stack's.", "check_against_measurements": "This method missed its check: for six elements, differences between mean shifts were 0.32 V off, where 0.25 was allowed and predicting no change gives 0.44. That supports a large change's direction, and not its size. The other quantities are unchecked. No measured shift was compared for Lu. No measured shift was compared for Pa.", "limits": "There is no silicon channel, gate metal or fixed charge, and the layer was put at the interface by hand. The potentials have no explicit long-range electrostatics. PET-MAD's energies favour large dipoles more than r²SCAN's do, so it probably exaggerates differences between layers. The slab's free faces can set its gap. The melt's height is fixed by an assumed volume for each oxide, which the added thickness mostly repeats.", "note": "This is one small glass. Its step scatters from glass to glass by 0.6 to 1.2 V, depending on the layer, so only the mean of many is a prediction. A state's shares are as the DFT code divides it among the atoms, and another division would give other shares.", "zero_of_the_shifts": "The blank only adds HfO₂ to HfO₂, which should shift nothing, yet its vacuum step lies 0.26 ± 0.05 V from that of the stack with no layer, for an unknown cause. So the zero of these shifts is unsure by about that much, and those from the blank were mostly more negative than the measured ones.", "threshold_shift_of_all_cells_V": {"mean": 0.011, "standard_error": 0.061, "cells": 128, "mean_from_the_stack_with_no_layer": 0.276}, "r2SCAN": {"vacuum_step_hafnia_less_silica_eV": -1.782, "slab_gap_eV": 2.19, "highest_filled_state_shares": {"Si": 0.0, "O": 0.91, "Hf": 0.05, "Lu": 0.01, "Pa": 0.03}, "lowest_empty_state_shares": {"Si": 0.0, "O": 0.1, "Hf": 0.01, "Lu": 0.0, "Pa": 0.88}, "threshold_shift_V": -0.084, "largest_force_left_eV_per_angstrom": 0.072, "dopants": {"Lu": {"effective_coordination_number": 5.32, "oxygen_bond_angstrom": 2.19, "share_of_its_oxygens_on_Si": 0.37, "share_of_its_oxygens_on_Hf": 0.58}, "Pa": {"effective_coordination_number": 5.01, "oxygen_bond_angstrom": 2.17, "share_of_its_oxygens_on_Si": 0.26, "share_of_its_oxygens_on_Hf": 0.61}}, "Si_O_Si_bridges": 40, "oxygens_on_one_Si": 16, "O_O_bonds": 0}, "structure_from_the_learned_potentials": {"cell_angstrom": [10.5, 10.5, 30.0], "elements": "Si O O O O Si O Si O O O O O O O O Si O O O O Si Si O Si Si Si Si O O O O O O O O O Si O O O Si Si O O O Si O Si Si Si Si O O Si O O O O O O O Si Si O O Si Si O Si O O O O O O O Hf O O O O O O Hf Hf Hf Hf Hf Hf Hf O O Hf Hf Hf Hf Hf Hf Hf Hf Hf Hf O O O O O Hf O O O Hf O O Hf O O O O O O O O O O O O O Hf O O Hf O O O O O Hf O O O O O O O O O O Lu O O O O Pa Lu O Pa O O O O O Pa O Lu Pa Lu", "tags": "000001100110010111111111100010001000000110111110011101001001010011111110221112121112121112222121111112212212211121221112221222122211222211122112111111111111111111111111", "positions_angstrom": [[9.438, 1.567, 7.567], [3.667, 6.087, 7.726], [10.252, 8.343, 5.946], [7.912, 2.169, 7.72], [0.241, 3.894, 8.848], [1.964, 9.19, 13.987], [6.183, 0.906, 11.695], [0.986, 3.529, 7.474], [6.335, 0.138, 7.481], [6.757, 5.689, 11.886], [9.105, 5.338, 14.416], [3.45, 8.221, 9.249], [4.907, 9.695, 5.589], [1.35, 2.213, 10.75], [9.073, 8.654, 8.446], [0.686, 5.702, 15.9], [2.038, 5.675, 11.851], [5.798, 3.495, 10.943], [1.263, 5.921, 10.423], [3.145, 6.763, 12.303], [4.673, 7.164, 14.528], [6.241, 6.954, 11.023], [5.392, 6.738, 15.934], [2.817, 4.278, 11.616], [10.435, 5.117, 9.885], [6.342, 1.71, 7.836], [2.511, 9.424, 8.659], [1.383, 8.343, 6.15], [0.832, 8.754, 12.861], [2.467, 2.821, 7.597], [5.47, 8.047, 7.53], [5.261, 2.635, 7.02], [8.766, 9.245, 12.977], [9.355, 0.16, 6.786], [1.267, 4.969, 6.8], [10.402, 2.577, 6.711], [9.43, 6.233, 9.186], [3.481, 10.419, 6.001], [10.253, 1.352, 8.961], [1.765, 10.274, 9.793], [5.317, 6.516, 9.755], [2.72, 5.62, 6.48], [2.486, 2.711, 11.808], [9.769, 4.402, 11.182], [5.628, 1.662, 9.281], [3.429, 9.152, 13.316], [9.116, 0.692, 18.315], [7.583, 8.795, 6.201], [6.082, 9.27, 6.666], [5.338, 1.936, 10.841], [4.201, 7.725, 13.077], [8.961, 7.678, 9.704], [2.229, 6.995, 5.716], [10.204, 0.256, 11.36], [9.071, 9.065, 6.857], [2.196, 9.582, 5.431], [1.743, 7.991, 15.059], [1.453, 8.596, 7.756], [3.56, 4.339, 5.813], [7.49, 7.732, 10.362], [3.37, 10.364, 7.641], [9.99, 8.183, 10.827], [4.518, 7.212, 8.538], [3.714, 2.834, 6.5], [6.816, 7.512, 16.07], [1.378, 10.448, 14.797], [10.03, 9.267, 12.014], [6.447, 4.141, 12.254], [8.659, 6.234, 18.105], [0.656, 0.892, 10.194], [3.798, 1.857, 11.411], [3.457, 1.497, 5.57], [0.321, 9.922, 22.542], [3.826, 2.148, 22.751], [4.244, 1.654, 19.212], [8.229, 9.804, 18.507], [1.91, 0.968, 17.29], [7.324, 0.676, 24.131], [7.029, 4.236, 18.777], [7.32, 9.922, 22.544], [9.141, 8.785, 20.934], [9.79, 8.245, 16.216], [1.911, 8.652, 20.955], [5.572, 7.083, 24.562], [6.209, 2.342, 19.105], [3.824, 0.674, 24.13], [8.644, 1.78, 15.73], [7.337, 9.41, 20.37], [1.262, 9.371, 16.754], [2.072, 8.513, 23.027], [9.073, 3.266, 23.047], [9.071, 4.64, 24.516], [2.074, 1.826, 24.567], [1.153, 7.408, 19.613], [5.573, 8.513, 23.027], [0.64, 10.322, 20.543], [4.708, 7.591, 19.247], [3.814, 0.622, 17.307], [3.9, 4.559, 20.352], [4.157, 0.184, 20.554], [8.198, 7.996, 17.359], [7.322, 5.932, 24.141], [3.822, 5.933, 24.141], [5.391, 3.925, 13.474], [9.072, 7.082, 24.562], [5.571, 9.887, 24.494], [6.831, 7.812, 19.096], [2.07, 4.64, 24.516], [5.574, 3.264, 23.048], [3.005, 6.474, 19.845], [5.442, 8.778, 20.958], [9.848, 0.477, 16.88], [0.322, 5.932, 24.14], [6.97, 1.089, 14.873], [3.82, 4.672, 22.562], [0.323, 0.676, 24.13], [9.89, 1.122, 19.66], [5.572, 1.985, 17.234], [10.29, 6.075, 20.231], [0.321, 4.674, 22.56], [5.572, 4.641, 24.515], [7.323, 4.674, 22.561], [0.556, 9.245, 18.814], [0.323, 2.151, 22.751], [9.075, 9.885, 24.495], [2.071, 7.082, 24.56], [3.925, 1.474, 15.41], [3.823, 7.396, 22.745], [0.322, 7.396, 22.743], [9.073, 8.511, 23.027], [2.12, 3.669, 20.891], [7.668, 3.507, 15.885], [2.074, 3.265, 23.047], [9.074, 1.825, 24.569], [7.322, 7.395, 22.744], [7.324, 2.15, 22.752], [2.261, 0.798, 20.719], [3.694, 4.327, 18.409], [0.3, 4.171, 20.198], [5.575, 1.825, 24.569], [2.074, 9.887, 24.495], [4.082, 9.531, 18.96], [8.936, 3.721, 20.782], [3.818, 9.921, 22.542], [5.418, 5.131, 16.004], [3.226, 9.409, 16.585], [0.59, 4.324, 18.249], [1.676, 7.34, 17.706], [2.892, 3.86, 15.756], [7.709, 0.62, 12.963], [4.546, 7.058, 17.324], [5.509, 5.978, 20.337], [0.911, 5.597, 13.033], [5.514, 3.372, 20.843], [9.871, 3.777, 13.229], [10.407, 7.078, 14.422], [5.459, 7.929, 12.07], [2.406, 5.348, 17.027], [9.385, 1.67, 13.812], [10.325, 3.084, 15.613], [6.384, 0.676, 20.237], [7.765, 3.308, 12.701], [1.698, 2.604, 13.227], [5.469, 3.043, 15.388], [8.04, 1.856, 17.995], [9.404, 4.747, 16.624], [7.634, 5.49, 20.128], [1.762, 2.039, 15.311]]}, "structure_after_r2SCAN": {"cell_angstrom": [10.5, 10.5, 30.0], "elements": "Si O O O O Si O Si O O O O O O O O Si O O O O Si Si O Si Si Si Si O O O O O O O O O Si O O O Si Si O O O Si O Si Si Si Si O O Si O O O O O O O Si Si O O Si Si O Si O O O O O O O Hf O O O O O O Hf Hf Hf Hf Hf Hf Hf O O Hf Hf Hf Hf Hf Hf Hf Hf Hf Hf O O O O O Hf O O O Hf O O Hf O O O O O O O O O O O O O Hf O O Hf O O O O O Hf O O O O O O O O O O Lu O O O O Pa Lu O Pa O O O O O Pa O Lu Pa Lu", "tags": "000001100110010111111111100010001000000110111110011101001001010011111110221112121112121112222121111112212212211121221112221222122211222211122112111111111111111111111111", "positions_angstrom": [[9.438, 1.567, 7.567], [3.667, 6.087, 7.726], [10.252, 8.343, 5.946], [7.912, 2.169, 7.72], [0.241, 3.894, 8.848], [2.152, 9.297, 13.917], [6.327, 0.959, 11.721], [0.986, 3.529, 7.474], [6.335, 0.138, 7.481], [6.848, 5.738, 11.854], [9.4, 5.404, 14.516], [3.45, 8.221, 9.249], [4.907, 9.695, 5.589], [1.426, 2.214, 10.739], [9.073, 8.654, 8.446], [1.089, 5.736, 15.892], [2.16, 5.729, 11.766], [5.984, 3.5, 10.925], [1.334, 5.974, 10.359], [3.283, 6.773, 12.312], [4.889, 7.308, 14.526], [6.303, 6.98, 10.978], [5.713, 6.888, 15.888], [2.921, 4.33, 11.469], [10.487, 5.148, 9.868], [6.342, 1.71, 7.836], [2.511, 9.424, 8.659], [1.383, 8.343, 6.15], [0.982, 8.835, 12.837], [2.467, 2.821, 7.597], [5.47, 8.047, 7.53], [5.261, 2.635, 7.02], [8.908, 9.286, 13.027], [9.355, 0.16, 6.786], [1.267, 4.969, 6.8], [10.402, 2.577, 6.711], [9.43, 6.233, 9.186], [3.481, 10.419, 6.001], [10.253, 1.352, 8.961], [1.776, 10.277, 9.797], [5.35, 6.522, 9.743], [2.72, 5.62, 6.48], [2.594, 2.771, 11.733], [9.896, 4.436, 11.201], [5.658, 1.658, 9.292], [3.594, 9.222, 13.211], [9.463, 0.773, 18.278], [7.583, 8.795, 6.201], [6.082, 9.27, 6.666], [5.46, 1.961, 10.85], [4.343, 7.776, 13.051], [9.012, 7.693, 9.707], [2.229, 6.995, 5.716], [10.232, 0.273, 11.348], [9.071, 9.065, 6.857], [2.196, 9.582, 5.431], [2.01, 8.125, 15.027], [1.453, 8.596, 7.756], [3.56, 4.339, 5.813], [7.541, 7.777, 10.34], [3.37, 10.364, 7.641], [10.051, 8.185, 10.84], [4.518, 7.212, 8.538], [3.714, 2.834, 6.5], [7.137, 7.668, 16.037], [1.658, 10.577, 14.746], [10.134, 9.279, 12.015], [6.578, 4.193, 12.237], [9.004, 6.298, 18.119], [0.687, 0.915, 10.178], [3.914, 1.909, 11.402], [3.457, 1.497, 5.57], [0.76, 10.19, 22.572], [4.264, 2.416, 22.78], [4.61, 1.778, 19.196], [8.603, 9.878, 18.492], [2.245, 1.098, 17.252], [7.763, 0.944, 24.16], [7.445, 4.336, 18.818], [7.759, 10.19, 22.573], [9.586, 9.059, 20.965], [10.124, 8.306, 16.26], [2.348, 8.882, 20.979], [6.011, 7.351, 24.591], [6.551, 2.482, 19.073], [4.262, 0.942, 24.159], [8.95, 1.846, 15.72], [7.751, 9.6, 20.396], [1.599, 9.484, 16.733], [2.511, 8.781, 23.056], [9.512, 3.534, 23.076], [9.51, 4.908, 24.545], [2.513, 2.094, 24.596], [1.644, 7.604, 19.616], [6.012, 8.781, 23.056], [1.019, 10.499, 20.546], [5.156, 7.757, 19.244], [4.143, 0.748, 17.276], [4.332, 4.762, 20.384], [4.505, 0.328, 20.54], [8.53, 8.06, 17.362], [7.761, 6.201, 24.17], [4.261, 6.201, 24.17], [5.495, 3.977, 13.437], [9.511, 7.35, 24.591], [6.01, 10.155, 24.523], [7.286, 7.917, 19.166], [2.509, 4.908, 24.545], [6.012, 3.533, 23.077], [3.482, 6.702, 19.901], [5.86, 8.963, 20.97], [10.192, 0.539, 16.846], [0.761, 6.2, 24.169], [7.238, 1.225, 14.867], [4.259, 4.941, 22.591], [0.762, 0.944, 24.159], [10.231, 1.227, 19.616], [5.88, 2.169, 17.203], [10.778, 6.281, 20.205], [0.76, 4.942, 22.59], [6.011, 4.909, 24.544], [7.762, 4.943, 22.59], [1.014, 9.397, 18.81], [0.762, 2.419, 22.78], [9.514, 10.153, 24.524], [2.51, 7.35, 24.589], [4.251, 1.568, 15.381], [4.262, 7.664, 22.774], [0.76, 7.664, 22.772], [9.512, 8.78, 23.056], [2.549, 3.904, 20.931], [8.0, 3.563, 15.905], [2.513, 3.533, 23.076], [9.512, 2.093, 24.598], [7.761, 7.664, 22.773], [7.763, 2.419, 22.782], [2.633, 0.999, 20.707], [4.098, 4.507, 18.463], [0.754, 4.376, 20.206], [6.014, 2.093, 24.598], [2.512, 10.156, 24.524], [4.462, 9.65, 18.954], [9.383, 3.971, 20.797], [4.257, 10.189, 22.571], [5.759, 5.28, 15.917], [3.551, 9.52, 16.593], [1.013, 4.45, 18.256], [2.067, 7.41, 17.698], [3.312, 3.938, 15.789], [7.923, 0.704, 12.938], [4.931, 7.192, 17.323], [5.963, 6.132, 20.354], [1.051, 5.648, 12.966], [5.915, 3.541, 20.849], [10.047, 3.853, 13.241], [10.707, 7.108, 14.458], [5.566, 7.977, 12.02], [2.826, 5.464, 17.004], [9.61, 1.776, 13.748], [10.627, 3.117, 15.578], [6.78, 0.834, 20.204], [7.922, 3.448, 12.764], [1.86, 2.733, 13.186], [5.792, 3.151, 15.349], [8.364, 1.909, 17.946], [9.793, 4.787, 16.655], [8.033, 5.644, 20.137], [2.11, 2.158, 15.263]]}, "run_times": ["melt and quench of 2 cells with the learned potential PET-MAD, 64 runs (168 atoms): 2,762 to 5,632 s each on 4 vCPUs (AMD EPYC, Intel Xeon).", "r²SCAN relaxation, 128 runs (168 atoms): 359 to 2,607 s each on 16 vCPUs (AMD EPYC, Intel Xeon).", "HSE06 single point, 4 runs (168 atoms): 468 to 1,078 s each on 16 vCPUs (AMD EPYC, Intel Xeon)."]}